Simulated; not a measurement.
{"formula": "KYbSiS4", "space_group": "P2_1", "property": "relaxed structure and ground state", "method": {"name": "r²SCAN+D3", "program": "dft", "in_general": "The crystal is relaxed with density functional theory in a plane-wave PAW code, using r²SCAN+D3, with spin. That is r²SCAN, a meta-GGA functional, with the D3(BJ) correction for dispersion forces. DFT starts from a learned potential's guess (PET-MAD or PET-OMat) where that lies near the starting structure, and from the starting structure too where the guess goes far. A few collinear magnetic orders are tried wherever a moment survives, and the relaxation keeps the starting symmetry unless such an order lowers it. All this is at 0 K, for perfectly ordered crystals, without zero-point energy, spin–orbit coupling or a Hubbard U. D3 adds an attraction between pairs of atoms, whose strength goes by their elements and their numbers of neighbours. It is used with Becke–Johnson damping and without its three-body term. D4 has one, but its pair terms differ too, since they depend on charges and have other fitted numbers. In the binding between layers, chains or molecules, that difference outweighed the triples in about half of 38 crystals that we compared. For some elements the pairs' strength can change abruptly with the number of neighbours, which put steps of up to 75 meV per atom in the energies of their measured crystals as we scaled the cells. Such steps turned up with Cr, Mn, Fe, Co, Ni, Ge, Mo, Tc, Ru, Pd, In, Sn, W, Re, Tl and Pb, though seldom with some of them.", "caveats": ["r²SCAN binds trivalent Yb too weakly, by about 0.6 eV for each Yb atom beyond its usual error, and divalent YbCl₂ by 0.4, in our tests against measurement. It also puts Yb's filled 4f levels too high, which narrows the gap of a compound of divalent Yb or closes it."]}, "notes": ["r²SCAN binds trivalent Yb too weakly, by about 0.6 eV for each Yb atom beyond its usual error, and divalent YbCl₂ by 0.4, in our tests against measurement. It also puts Yb's filled 4f levels too high, which narrows the gap of a compound of divalent Yb or closes it."], "values": {"volume_Å3_per_atom": 23.84, "density_g_per_cm3": 3.67, "formation_energy_eV_per_atom": -1.527, "band_gap_eV": 0.23, "least_direct_gap_eV": 0.23, "magnetic_order": "antiferromagnetic", "net_spin_moment_μB_per_formula_unit": 0.0, "largest_atomic_spin_moment_μB": 0.72}, "structure": {"cell": {"a": 6.347, "b": 6.558, "c": 8.418, "beta": 107.77}, "sites": [["K", "2a", 0.2355, 0, 0.4366], ["Yb", "2a", 0.2653, 0.9722, 0.9461], ["Si", "2a", 0.2824, 0.5193, 0.1767], ["S", "2a", 0.0739, 0.575, 0.9313], ["S", "2a", 0.0865, 0.521, 0.3371], ["S", "2a", 0.4736, 0.2514, 0.7776], ["S", "2a", 0.4764, 0.2509, 0.202]], "relaxed_in": "r²SCAN+D3", "starting_structure": "a measured one from the Crystallography Open Database", "before_relaxation": {"space_group": "P2_1", "cell": {"a": 6.316, "b": 6.557, "c": 8.571, "beta": 108.09}, "sites": [["K", "2a", 0.2301, 0, 0.4358], ["Yb", "2a", 0.2693, 0.9786, 0.9505], ["Si", "2a", 0.2821, 0.5157, 0.174], ["S", "2a", 0.0746, 0.5715, 0.931], ["S", "2a", 0.0833, 0.5148, 0.3298], ["S", "2a", 0.4751, 0.2507, 0.7815], ["S", "2a", 0.4825, 0.2515, 0.2002]]}}, "measured": ["Measured at 298 K: a = 6.316 Å, b = 6.557 Å, c = 8.571 Å and β = 108.09° (Zeitschrift für Kristallographie - New Crystal Structures 220, 293, 2005; COD 8102900). The relaxed volume is 1.1% smaller. In the measured cell, the relaxed fractional coordinates put every atom within 0.07 Å of its measured place."], "notes_on_the_results": {"notes": ["Relaxed KYbSiS₄: space group P2_1, 14 atoms in the primitive cell, 23.84 Å³ per atom, 3.67 g/cm³", "Neighbours: K has 8 S at 3.16 to 3.58 Å [1 more S at 4.14 Å]. Yb has 7 S at 2.74 to 2.87 Å. Si has 4 S (1 at 2.10 and 3 at 2.12 Å) [SiS₄ tetrahedron, angles 102 to 115°]. S1 has 1 Si at 2.12 Å, 2 Yb at 2.74 and 2.86 Å and 1 K at 3.16 Å. S2 has 1 Si at 2.10 Å, 1 Yb at 2.74 Å and 3 K (1 at 3.19, 1 at 3.31 and 1 at 3.58 Å). S3 and S4 have 1 Si at 2.12 Å, 2 Yb at 2.76 to 2.87 Å and 2 K at 3.25 to 3.45 Å. The shortest Yb–Si distance is 3.32 Å and K–Si 3.73 Å.", "DFT ends in this structure both from the starting structure and from a learned potential's guess.", "Formation energy: −1.527 eV per atom, from bcc K (space group Im-3m), fcc Yb (space group Fm-3m), Si (space group Fd-3m) and orthorhombic S₈ (space group Fddd).", "Magnetism: antiferromagnetic, with no net moment. Spins are opposed in half of the Yb–Yb pairs at 4.34 Å and in half at 4.98 Å. The spins form (011) layers 2.0 to 3.1 Å apart, two up and two down. The moments within atomic spheres, whose radii are about 0.4 of each atom's shortest bond and so grow with it, are Yb ±0.72, S1 ±0.03, S4 ±0.02 μB.", "This is the lowest state found from 11 collinear starts. On the structure relaxed from parallel spins, rougher runs with fewer k-points give the states these energies in meV per Yb, by the share of Yb–Yb pairs that are opposed: this order (half at 4.34 Å, half at 4.98 Å, none at 6.35 Å and half at 7.94 Å), −3.8; half at 4.34 Å, half at 4.98 Å, all at 6.35 Å and half at 7.94 Å, −3.4; all at 4.34 Å, all at 4.98 Å, none at 6.35 Å and none at 7.94 Å, −3.3; all at 4.34 Å, all at 4.98 Å, none at 6.35 Å and all at 7.94 Å, −3.1; parallel, 0. With the full k-points, and relaxed only where that promised a gain, this state lies 3.5 meV per Yb below parallel spins. This order promised next to none, so its structure is the one to which the parallel start relaxed. The list leaves out further states, from −3.0 up.", "Band gap (r²SCAN+D3): 0.23 eV, direct. That is in the zone of the magnetic cell, which is twice as large as the crystal's primitive cell and folds its bands."]}, "run_times": {"this_calculation": ["r²SCAN+D3 single point, 7 runs (14 atoms): from 13 s (36 k-points, light settings) to 84 s (36 k-points, spin-polarised) on 4 vCPUs (AMD EPYC), summing to 5.7 min.", "r²SCAN+D3 single point, 14 runs (spin-polarised): from 14 s (14 atoms, 36 k-points, light settings) to 3.6 min (28 atoms, 72 k-points) on 16 vCPUs, summing to 12 min.", "r²SCAN+D3 relaxation, 3 runs (14 atoms, spin-polarised): from 57 s (60 k-points, 2 steps) to 14 min (120 k-points, 16 steps) on 16 vCPUs, summing to 17 min.", "r²SCAN+D3 single point with band energies, 2 runs (28 atoms, 72 k-points, spin-polarised): 3.5 min (bands at 52 k-points) and 5.2 min (bands at 159 k-points) on 16 vCPUs (AMD EPYC).", "s-dftd3, D3 dispersion energies at several volumes (14 atoms): 2 s on 4 vCPUs (AMD EPYC).", "Together these used 11 vCPU-hours."]}}